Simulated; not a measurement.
{"formula": "TlAcI", "space_group": "R-3m", "property": "effective masses", "method": {"name": "r²SCAN+rVV10 without spin–orbit coupling or phonons, as the bare bands' conductivity masses, averaged over each edge's carriers at 300 K", "program": "The DFT code and BoltzTraP2 26.3.1", "known_error": "Without spin–orbit coupling, masses in compounds of Tl, Pb, Bi, Po or At can be far off, and in our tests on two lead chalcogenides were about four times the measured ones or more."}, "notes": ["A carrier's mass is the harmonic mean over directions.", "The distance to the next band is the least at one k-point, among the states within 0.1 eV of the edge.", "Spin–orbit coupling on its heavy atoms can change the masses markedly.", "Coordinates of k are in the reciprocal axes of the conventional cell.", "The remaining notes are on the crystal's structure and ground state.", "Without spin–orbit coupling, the gap in r²SCAN+rVV10 of a halide of Tl or Pb is typically about 10% too narrow.", "With spin–orbit coupling a gap in r²SCAN+rVV10 is usually too narrow, so it needn't be nearer the real one than the gap without."], "structure": {"cell": {"a": 4.817, "c": 35.47}, "sites": [["Tl", "6c", 0, 0, 0.1515], ["Ac", "6c", 0, 0, 0.4357], ["I", "6c", 0, 0, 0.2877]], "relaxed_in": "r²SCAN+rVV10", "starting_structure": "a calculated one from the Alexandria database"}, "values": {"electron_mass_mₑ": 0.54, "electron_masses_by_direction_mₑ": {"in the ab plane": 0.49, "along c": 0.69}, "electron_density_of_states_mass_mₑ": 1.4, "effective_density_of_conduction_states_at_300_K_per_cm3": 4.4e+19, "conduction_bottom_at": "zone-boundary point k = (0, 0.5, 1)", "distance_to_the_next_conduction_band_eV": 0.73, "hole_mass_mₑ": 0.82, "hole_masses_by_direction_mₑ": {"in the ab plane": 0.62, "along c": 2.4}, "hole_density_of_states_mass_mₑ": 0.77, "effective_density_of_valence_states_at_300_K_per_cm3": 1.7e+19, "valence_top_at": "zone-boundary point k = (0, 0, 1.5)", "distance_to_the_next_valence_band_eV": 0.29}, "ground_state": {"method": "r²SCAN+rVV10", "program": "dft", "energy_above_hull_meV_per_atom": 0, "magnetic_order": "none"}, "run_times": {"this_property": ["r²SCAN+rVV10 single point with band energies, 2 runs (6 atoms, 100 k-points): 19 s (bands at 70 k-points) and 34 s (bands at 42 k-points) on 4 vCPUs.", "r²SCAN+rVV10 single point with band energies, 4 runs (6 atoms, 100 k-points): from 19 s (bands at 190 k-points) to 31 s (bands at 320 k-points) on 16 vCPUs (Intel Xeon), summing to 97 s.", "BoltzTraP2, band interpolation and Boltzmann transport (6 atoms, 4 bands, 521 irreducible k-points): 22 s on 4 vCPUs (AMD EPYC).", "Together these used 31 vCPU-minutes."]}}